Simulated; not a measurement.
{"formula": "CsPdPu2S4", "space_group": "Cmcm", "property": "magnetic ground state among collinear orders", "method": {"name": "r²SCAN", "program": "dft", "known_error": "On compounds of Ce, Yb and the actinides in our tests, it told rightly whether a magnet has a net moment or is an antiferromagnet in 29 of 41, and gave moments to 30 of 43 that have no magnetic order."}, "notes": ["The moments are spins alone, and a site's is that within a sphere whose radius is about 0.4 of its atom's shortest bond.", "A label such as S1 counts that element's sites, in the structure's order.", "The values with spin–orbit coupling rest on a further run, with no atom moved and the spins started along c. All the others leave it out. A small change in an actinide's spin doesn't show that the coupling matters little.", "The polarisation is averaged over about 0.1 eV.", "A partly filled 5f shell has several states in r²SCAN, and a calculation can end in one that is up to 0.1 eV per atom above the lowest, with another gap and another ranking of the magnetic orders. In our tests, r²SCAN's volumes for metals with moments on plutonium ran from 6% too small to 10% too large.", "The moments on plutonium are the spins alone, without the orbital moment, which opposes the spin and is usually as large or larger. The real moments on plutonium, and their order, may be quite different, and in many such metals they vanish. With five 5f electrons plutonium's real moment is about 1 μB at most, and with six it is zero, so a larger spin here doesn't mean a larger real moment.", "r²SCAN can give a metal moments that are too large, or that the real one lacks, and can choose the wrong order."], "caution": "Some of these results are doubtful; see the notes after them.", "structure": {"cell": {"a": 4.066, "b": 14.314, "c": 14.061}, "sites": [["Cs", "4c", 0, 0.1076, 0.25], ["Pd", "4c", 0, 0.8353, 0.25], ["Pu", "8f", 0, 0.3665, 0.0627], ["S", "4a", 0, 0, 0], ["S", "4c", 0, 0.422, 0.25], ["S", "8f", 0, 0.2577, 0.6016]], "relaxed_in": "r²SCAN", "starting_structure": "a calculated one from the Alexandria database"}, "values": {"magnetic_order": "ferrimagnetic", "kind_of_order_is_decided_in_this_method": false, "net_moment_μB_per_formula_unit": 9.05, "magnetisation_T": 0.52, "site_moments_μB": {"Pd": -0.35, "Pu": 4.62, "S1": -0.08, "S2": -0.17, "S3": -0.11}, "spin_polarisation_at_fermi_level_percent": 77, "with_spin_orbit": {"sizes_of_spin_moments_μB": {"Pd": 0.26, "Pu": 4.43, "S": 0.1}, "net_spin_moment_μB_per_formula_unit": 8.89}, "without_it_on_the_same_k_points": {"sizes_of_spin_moments_μB": {"Pd": 0.35, "Pu": 4.62, "S": 0.12}, "net_spin_moment_μB_per_formula_unit": 9.05}, "list_of_orders": [{"order": "parallel spins on Pu with Pd opposed", "energy_meV_per_magnetic_atom": 0}, {"order": "spins opposed in none of the Pu–Pu pairs at 4.07 Å, all at 4.21 Å, none at 4.29 Å, none at 5.27 Å and all at 5.85 Å", "energy_meV_per_magnetic_atom": 2.5}, {"order": "spins opposed in none of the Pu–Pu pairs at 4.07 Å, none at 4.21 Å, all at 4.29 Å, none at 5.27 Å and none at 5.85 Å", "energy_meV_per_magnetic_atom": 19.4}, {"order": "spins opposed in none of the Pu–Pu pairs at 4.07 Å, none at 4.21 Å, none at 4.29 Å, all at 5.27 Å and none at 5.85 Å", "energy_meV_per_magnetic_atom": 22}, {"order": "spins opposed in none of the Pu–Pu pairs at 4.07 Å, all at 4.21 Å, none at 4.29 Å, all at 5.27 Å and all at 5.85 Å", "energy_meV_per_magnetic_atom": 26}]}, "ground_state": {"method": "r²SCAN", "program": "dft", "energy_above_hull_meV_per_atom": 29}, "notes_on_the_results": {"notes": ["By their coarse meshes of k-points, the list's energies can be several meV off.", "The magnetic order is undecided, since the lowest states are too close to rank with confidence. One of them has opposed spins and no net moment, and the values are for another. The pairs that S bridges at over 140° are Pd–S–Pu at 5.26 Å (179°), all opposed; and Pu–S–Pu at 5.27 Å (146°) and 5.85 Å (180°), all parallel.", "This is the lowest state found from 14 collinear starts. The list's distances and energies, per Pu, are from rougher runs with fewer k-points, on the structure relaxed from parallel spins. With the full k-points, and relaxed only where that promised a gain, the best other state whose large spins aren't parallel lies 2.0 meV per Pu higher. The list leaves out further states, from +32 up.", "The minority spin has a gap of 1.45 eV, with the Fermi level within 0.05 eV of its lower edge. DFT can miss strong correlation in the 5f bands of plutonium, so the real states at the Fermi level may be quite different.", "Spin–orbit coupling takes the ground state's density of states at the Fermi level from 0.55 to 0.78 per eV per atom. So large a change may come from a sharp peak, and is then unreliable."]}}